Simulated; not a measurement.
{"subject": "A step of wet etching: the Si–Si bond of SiH₂(OH)–SiH(SiH₃)₂, attacked in water by HO₂⁻, as an oxidant, with 3 further water molecules", "context": "The cluster is a free molecule that stands for one site of silicon, with no lattice to hold it. The etchant is met in the SC-1 clean. Clusters and etchants are crossed systematically, so this needn't be a workable etch, and one step's rate isn't a film's etch rate.", "cluster_smiles": "O[SiH2:1][SiH:2]([SiH3])[SiH3]", "etchant_smiles": "[O-:3][OH:4]", "numbered_atoms": "1 is the centre, 2 leaves it, and 3 or an atom like it attacks, and parts from 4. Protons on N, O, S and halogens are free to move, so the names are of the starting forms.", "total_charge": -1, "method": {"search": "A learned potential (OrbMol-v2), with a correction for the solvent that we fitted to DFT, searched at random for the complexes, intermediates and saddles, with protons passing directly or by way of the other molecules. It kept only paths on which the named etchant breaks the named bond, though a water may bind the centre too, and which leave the cluster's other bonds whole. So an attack by another of the molecules, on another bond or on a capping group may be faster. Most of that search ran on a quicker network that we taught to copy the potential, which then refined the lowest. All structures are closed shells, so no path by way of radicals, or of the solid's own electrons and holes, was searched.", "structures_and_vibrations": "B3LYP-D4 in PySCF, in a C-PCM continuum of water with SMD's radii (but at least 2 Å for metals), then converged the lowest candidates, followed each saddle downhill to both its ends by relaxations in short steps, and gave the vibrations, by differences of its forces. Its basis is def2-SVP on H to F, and def2-TZVP on heavier atoms without the main groups' f functions, with diffuse functions on N, chalcogens and halogens. Every structure, vibration and energy here is from DFT or beyond. ", "energies": "Final energies are single points by PySCF, in the def2-TZVPD basis with density fitting, in SMD's continuum of water at 25 °C, with SMD18's radii for Br and I and at least 2 Å for each metal. Elements past Kr have def2's scalar-relativistic core potentials, and there is no other relativity, no spin–orbit coupling and no counterpoise correction. The second continuum is C-PCM, with 1.2 times the van der Waals radii (1.32 Å for H, and at least 2.4 Å for metals) and no surface tensions. The values in a vacuum are on the same structures. There most ions with two or more negative charges don't bind their last electrons, which only the basis holds in. CCSD(T) is a composite estimate of its basis limit in a vacuum, with ωB97M-V's solvation energy added: Hartree–Fock in quadruple zeta, MP2's correlation extrapolated from triple and quadruple zeta (both by PySCF), and Psi4's DLPNO-CCSD(T) less its local MP2 in triple zeta, with its normal cut-offs, but for a tight one on pairs and looser ones on triples. The bases are jun-cc-pV(n+d)Z for H, B to F and Al to Cl, cc-pwCVnZ for the d block, and aug-cc-pwCVnZ less its highest diffuse shell for the heavier p block, with core potentials from Cu on. The d block's outer cores and the heavier p block's d shells are correlated, and other cores are frozen. On 14 small reactions of ours, the local approximation was 0.014 eV (0.6% of their mean size) from canonical CCSD(T) on average, and at most 0.04 eV (3%), and bound every complex a little too weakly.", "charges_and_bond_orders": "Charges, Wiberg's bond orders (both in intrinsic atomic orbitals) and frontier levels are ωB97M-V's in SMD. Atoms are numbered by their lines in that point's own structure, and angles are in degrees.", "free_energies": "A free energy adds to each method's energy the zero-point and thermal terms of a rigid rotor and harmonic oscillator, with Grimme's free-rotor entropy for soft modes, at 1 mol/L. Each state is the lowest arrangement that was found for it, with no symmetry number or entropy of conformers, so values are for one bond. Changes of conformer and of hydrogen bonds, the moves of protons away from an intermediate's centre or within the reactants' and products' complexes, and a metal's uptake of water are all taken to be fast.", "barriers_and_rates": "The barrier is the largest rise in free energy along the path, from the separate reactants, their complex, or any intermediate that is reached before that rise's top. B3LYP-D4, with estimated thermal terms, judges which minima off the path are so reached. But where such a minimum seemed deep enough to raise the barrier, and its way in lay within about 30 kJ/mol of that top, ωB97M-V at 25 °C settles it for all methods. Every method's barrier is along the path that is lowest by ωB97M-V, which needn't be its own lowest. Rates are Eyring's, with no tunnelling or recrossing. The continuum is that of pure water at 25 °C at every temperature, which is a rough stand-in for a hot or concentrated bath, and its own entropy is counted in the energy. Bringing molecules together costs a gas's entropy here, so a barrier from the separate reactants probably grows too fast with temperature, by roughly 15 kJ/mol in 100 K, and these rates give no reliable activation energy."}, "known_errors": "These calculations missed their check against measurements, in every method. On 31 measured rates of molecules in water, ωB97M-V's barriers are 13 kJ/mol (17%) off on average, which is over a hundredfold in rate. It orders 49 of 53 clearly different pairs of molecules' rates rightly, but its differences are about as far off as the measured ones are large. Against 19 etch rates of Si, Ge and their compounds, each taken as one site's barrier, it's 27 kJ/mol (30%) off, and orders only 16 of 21 clear pairs rightly, so it doesn't predict selectivities. Its 22 activation energies are 30 kJ/mol (51%) too low on average. No molecule tested an oxidation, fluoride's attack on Si, or any bond of Si or Ge but Si–O, and nothing tested HfO₂, ZrO₂, a low-k film or any III–V compound but AlN. For Si–Si and Si–H bonds, ωB97M-V's barriers are 4 kJ/mol (5%) off on average against five etch rates of silicon, in baths with no oxidant. In our oxidations by peroxides, ωB97M-V is on average 14 kJ/mol (about 12% of the barrier) above CCSD(T) at 100 highest saddles whose O–O is over 1.7 Å, by up to 49, but on average level with it at 292 shorter ones. So a barrier with a long O–O is probably too high, and its choice between two mechanisms with unlike O–O lengths is unreliable. The products' complex is the lowest oxidised form that was found, which may lie further steps beyond the last saddle. In our own tests, three new searches in place of the one, with an earlier and less thorough way of following them up, moved 102 barriers by 4 kJ/mol (6%) on average, 13 of them by over 10, and by at most 26. Converging and vibrating the structures again in a triple-zeta basis on every atom moved 21 smaller cases' barriers by 1.2 kJ/mol (1.4%) on average, and by at most 4. The forces leave out the grid's response. Adding it, on a finer grid, moved 34 structures' free energies by 0.3 kJ/mol on average (0.4% of a typical barrier), and by at most 3.", "separate_reactants": {"about": "The zero of every level is the cluster alone at 1 mol/L, and the etchant together with its waters at 1 mol/L, each in the continuum. The etchant's waters are arranged as in a further search, for forms with fewer hydrogen bonds, whose softer vibrations lower the free energy. ", "cluster": {"centre": "Si2", "centre's_charge": 0.9, "centre's_neighbours": [{"atoms": "Si2–Si3", "group": "SiH(Si)(Si), which leaves", "length_ang": 2.35, "bond_order": 0.95, "charge": -0.05}, {"atoms": "Si2–O1", "group": "OH", "length_ang": 1.669, "bond_order": 0.75, "charge": -0.91, "hydrogen_bonds_accepted": 0, "angle_from_the_leaving_atom": 111}, {"atoms": "Si2–H7", "group": "H", "length_ang": 1.483, "bond_order": 0.93, "charge": -0.15, "angle_from_the_leaving_atom": 112}, {"atoms": "Si2–H8", "group": "H", "length_ang": 1.489, "bond_order": 0.9, "charge": -0.17, "angle_from_the_leaving_atom": 111}], "highest_filled_eV": -9.493, "lowest_empty_eV": 0.696}, "etchant_with_its_waters": {"molecules": "HO₂⁻ + 3 H₂O", "highest_filled_eV": -8.871, "imaginary_modes_counted_as_real_per_cm": ["54i"]}}, "mechanism": "oxidation in several steps", "lowest_path_found": [{"point": "the reactants' complex", "molecules": "Si₄H₉O⁻ + H₂O₂ + 3 H₂O", "free_energy_at_25_C_kJ_per_mol": {"ωB97M-V": 2.2, "PBE0-D3(BJ)": -2.5, "r²SCAN-D4": -4.4, "LC-ωPBE-D3(BJ)": 5.0, "ωB97M-V in C-PCM": -1.1}, "energy_without_thermal_terms_by_ωB97M-V_kJ_per_mol": -72.4, "centre": "Si2", "centre's_charge": 0.89, "centre's_neighbours": [{"atoms": "Si2–Si3", "group": "SiH(Si)(Si), which leaves", "length_ang": 2.361, "bond_order": 0.92, "charge": -0.06}, {"atoms": "Si2–O1", "group": "O", "length_ang": 1.616, "bond_order": 0.89, "charge": -1.02, "hydrogen_bonds_accepted": 3, "angle_from_the_leaving_atom": 113}, {"atoms": "Si2–H12", "group": "H", "length_ang": 1.498, "bond_order": 0.88, "charge": -0.19, "angle_from_the_leaving_atom": 107}, {"atoms": "Si2–H13", "group": "H", "length_ang": 1.498, "bond_order": 0.88, "charge": -0.2, "angle_from_the_leaving_atom": 107}]}, {"point": "saddle 1", "what": "Between the two ends of its descents, Si2–O6 forms.", "unstable_mode_per_cm": "88i", "that_mode_mostly_changes": ["Si2–O6"], "free_energy_at_25_C_kJ_per_mol": {"ωB97M-V": 31.0, "PBE0-D3(BJ)": 36.2, "r²SCAN-D4": 27.9, "LC-ωPBE-D3(BJ)": 40.7, "ωB97M-V in C-PCM": 26.3}, "energy_without_thermal_terms_by_ωB97M-V_kJ_per_mol": -48.6, "centre": "Si2", "centre's_charge": 0.91, "centre's_neighbours": [{"atoms": "Si2–Si3", "group": "SiH(Si)(Si), which leaves", "length_ang": 2.345, "bond_order": 0.92, "charge": -0.04}, {"atoms": "Si2–O1", "group": "OH", "length_ang": 1.673, "bond_order": 0.75, "charge": -0.93, "hydrogen_bonds_accepted": 0, "angle_from_the_leaving_atom": 119}, {"atoms": "Si2–O6", "group": "O(O)", "length_ang": 2.334, "bond_order": 0.18, "charge": -0.55, "hydrogen_bonds_accepted": 2, "angle_from_the_leaving_atom": 81}, {"atoms": "Si2–H12", "group": "H", "length_ang": 1.513, "bond_order": 0.84, "charge": -0.23, "angle_from_the_leaving_atom": 102}, {"atoms": "Si2–H13", "group": "H", "length_ang": 1.488, "bond_order": 0.87, "charge": -0.2, "angle_from_the_leaving_atom": 113}]}, {"point": "intermediate 1", "what": "an adduct", "molecules": "Si₄H₁₁O₃⁻ + 3 H₂O", "free_energy_at_25_C_kJ_per_mol": {"ωB97M-V": 11.4, "PBE0-D3(BJ)": 14.5, "r²SCAN-D4": 4.8, "LC-ωPBE-D3(BJ)": 24.5, "ωB97M-V in C-PCM": 0.3}, "energy_without_thermal_terms_by_ωB97M-V_kJ_per_mol": -69.7, "centre": "Si2", "centre's_charge": 0.97, "centre's_neighbours": [{"atoms": "Si2–Si3", "group": "SiH(Si)(Si), which leaves", "length_ang": 2.379, "bond_order": 0.85, "charge": -0.07}, {"atoms": "Si2–O1", "group": "OH", "length_ang": 1.719, "bond_order": 0.65, "charge": -0.88, "hydrogen_bonds_accepted": 1, "angle_from_the_leaving_atom": 123}, {"atoms": "Si2–O6", "group": "O(O)", "length_ang": 1.839, "bond_order": 0.45, "charge": -0.56, "hydrogen_bonds_accepted": 1, "angle_from_the_leaving_atom": 85}, {"atoms": "Si2–H12", "group": "H", "length_ang": 1.498, "bond_order": 0.86, "charge": -0.22, "angle_from_the_leaving_atom": 120}, {"atoms": "Si2–H13", "group": "H", "length_ang": 1.559, "bond_order": 0.75, "charge": -0.3, "angle_from_the_leaving_atom": 88}], "imaginary_modes_counted_as_real_per_cm": ["13i"]}, {"point": "saddle 2", "what": "Between the two ends of its descents, Si3–O6 forms, Si2–Si3 breaks, O6–O7 breaks and H11 moves from O1 to O7.", "unstable_mode_per_cm": "235i", "that_mode_mostly_changes": ["O6–O7", "Si3–O6"], "free_energy_at_25_C_kJ_per_mol": {"ωB97M-V": 20.7, "PBE0-D3(BJ)": 15.0, "r²SCAN-D4": -7.1, "LC-ωPBE-D3(BJ)": 46.2, "ωB97M-V in C-PCM": 11.1}, "energy_without_thermal_terms_by_ωB97M-V_kJ_per_mol": -56.9, "centre": "Si2", "centre's_charge": 1.07, "centre's_neighbours": [{"atoms": "Si2–Si3", "group": "SiH(Si)(Si), which leaves", "length_ang": 2.517, "bond_order": 0.64, "charge": -0.07}, {"atoms": "Si2–O1", "group": "OH", "length_ang": 1.737, "bond_order": 0.58, "charge": -0.91, "hydrogen_bonds_accepted": 1, "angle_from_the_leaving_atom": 164}, {"atoms": "Si2–O6", "group": "O(O)", "length_ang": 1.733, "bond_order": 0.62, "charge": -0.59, "hydrogen_bonds_accepted": 0, "angle_from_the_leaving_atom": 72}, {"atoms": "Si2–H12", "group": "H", "length_ang": 1.494, "bond_order": 0.85, "charge": -0.23, "angle_from_the_leaving_atom": 95}, {"atoms": "Si2–H13", "group": "H", "length_ang": 1.503, "bond_order": 0.82, "charge": -0.24, "angle_from_the_leaving_atom": 87}], "other_changing_bonds": [{"atoms": "Si3–O6", "length_ang": 2.582, "bond_order": 0.12}, {"atoms": "O6–O7", "length_ang": 1.578, "bond_order": 0.86}]}, {"point": "the products' complex", "molecules": "Si₄H₉O₂⁻ + 4 H₂O", "free_energy_at_25_C_kJ_per_mol": {"ωB97M-V": -511.4, "PBE0-D3(BJ)": -487.5, "r²SCAN-D4": -502.7, "LC-ωPBE-D3(BJ)": -497.4, "ωB97M-V in C-PCM": -514.0}, "energy_without_thermal_terms_by_ωB97M-V_kJ_per_mol": -587.6, "centre": "Si2", "centre's_charge": 1.34, "centre's_neighbours": [{"atoms": "Si2–Si3", "group": "SiH(O)(Si)(Si), which leaves", "length_ang": 3.107, "bond_order": 0, "charge": 0.69}, {"atoms": "Si2–O1", "group": "O(Si)", "length_ang": 1.666, "bond_order": 0.68, "charge": -1.01, "hydrogen_bonds_accepted": 0}, {"atoms": "Si2–O7", "group": "O", "length_ang": 1.597, "bond_order": 0.93, "charge": -1.04, "hydrogen_bonds_accepted": 3}, {"atoms": "Si2–H12", "group": "H", "length_ang": 1.493, "bond_order": 0.84, "charge": -0.24}, {"atoms": "Si2–H13", "group": "H", "length_ang": 1.489, "bond_order": 0.85, "charge": -0.22}]}], "barrier": {"at_25_C_kJ_per_mol": {"ωB97M-V": 31.0, "PBE0-D3(BJ)": 38.8, "r²SCAN-D4": 32.2, "LC-ωPBE-D3(BJ)": 46.2, "ωB97M-V in C-PCM": 27.4}, "range_over_the_methods_kJ_per_mol": 18.8, "that_range_as_percent_of_ωB97M-V's_barrier": 61, "by_ωB97M-V_it_runs": "from the separate reactants to saddle 1", "its_parts_by_ωB97M-V_kJ_per_mol": {"energy_in_a_vacuum": -127.7, "the_continuum": 79.2, "zero_point_energy": 16.8, "thermal_enthalpy": -5.5, "minus_T_times_entropy": 68.2}, "the_same_rise_by_the_structures'_B3LYP-D4_kJ_per_mol": 43.8}, "rates": [{"celsius": 25, "barrier_by_ωB97M-V_kJ_per_mol": 31.0, "log10_of_the_rate_per_second_with_1_mol_per_L_of_etchant": {"ωB97M-V": 7.4, "PBE0-D3(BJ)": 6.0, "r²SCAN-D4": 7.1, "LC-ωPBE-D3(BJ)": 4.7, "ωB97M-V in C-PCM": 8.0}, "log10_of_the_dilute_rate_constant_from_the_separate_reactants_by_ωB97M-V_L_per_mol_s": 7.4}, {"celsius": 80, "barrier_by_ωB97M-V_kJ_per_mol": 43.0, "log10_of_the_rate_per_second_with_1_mol_per_L_of_etchant": {"ωB97M-V": 6.5, "PBE0-D3(BJ)": 5.7, "r²SCAN-D4": 7.0, "LC-ωPBE-D3(BJ)": 4.2, "ωB97M-V in C-PCM": 7.2}}], "net_reaction": {"about": "That bond's reaction with the neutral reagent, between separate molecules in the continuum with no explicit water, each at 1 mol/L but for water, which is pure. The path's own products may differ from these, as by taking up water. Against eight measured equilibria, ωB97M-V's net reactions are 28 kJ/mol (109%) too favourable for the four in which HF replaces a borate's OH, and 6 (47%) off on average for the rest.", "smiles": "OO + O[SiH2][SiH]([SiH3])[SiH3] >> O + O[SiH2]O[SiH]([SiH3])[SiH3]", "free_energy_at_25_C_kJ_per_mol": {"ωB97M-V": -511.2, "PBE0-D3(BJ)": -484.3, "r²SCAN-D4": -498.5, "LC-ωPBE-D3(BJ)": -499.8, "CCSD(T)": -519.4, "ωB97M-V in C-PCM": -513.3}, "energy_without_thermal_terms_by_ωB97M-V_kJ_per_mol": -528.2}, "starts_in_the_search": 8639, "series": ["SiH₂(OH) bound to a larger piece of Si or SiGe, in which what changes is the group that leaves", "SiH₂(OH)–SiH(SiH₃)₂ with each etchant"], "structures_ang": {"the separate cluster": ["O -2.489 -0.403 0.889", "Si -1.088 -1.199 1.327", "Si 0.776 -0.273 0.235", "Si 0.609 -0.660 -2.073", "Si 0.843 2.036 0.646", "H -2.704 -0.329 -0.053", "H -1.002 -1.022 2.797", "H -1.198 -2.654 1.030", "H 2.016 -0.917 0.757", "H 1.746 -0.039 -2.804", "H 0.600 -2.118 -2.365", "H -0.656 -0.070 -2.585", "H -0.385 2.672 0.101", "H 0.909 2.314 2.106", "H 2.024 2.662 -0.007"], "the reactants' complex": ["O 1.454 -0.598 -0.209", "Si 1.709 0.404 1.033", "Si -0.127 1.828 1.456", "Si -2.120 0.631 1.763", "Si -0.458 3.362 -0.288", "O 0.810 -3.035 0.334", "O -0.450 -2.856 1.021", "O -2.031 -2.441 -1.129", "O -0.461 -0.418 -2.000", "O 3.319 -0.912 -2.081", "H 1.090 -2.074 0.132", "H 2.903 1.283 0.819", "H 1.978 -0.334 2.309", "H 0.126 2.617 2.701", "H -3.224 1.535 2.191", "H -1.967 -0.422 2.802", "H -2.535 -0.023 0.495", "H -1.561 4.315 0.013", "H -0.813 2.644 -1.543", "H 0.774 4.154 -0.552", "H -1.090 -2.755 0.264", "H -1.504 -1.686 -1.508", "H -1.945 -3.157 -1.776", "H 0.268 -0.417 -1.305", "H -0.871 0.457 -1.947", "H 4.085 -1.307 -1.640", "H 2.641 -0.795 -1.355"], "saddle 1": ["O -0.330 -2.705 0.672", "Si -0.054 -1.383 1.660", "Si 1.933 -0.165 1.396", "Si 1.587 2.069 2.022", "Si 2.844 -0.217 -0.762", "O -0.603 -0.243 -0.302", "O -0.453 -1.122 -1.463", "O -0.493 2.109 -1.524", "O -3.012 -0.952 -2.535", "O -3.205 0.141 -0.045", "H -0.429 -2.426 -0.268", "H 0.210 -2.147 2.939", "H -1.208 -0.541 2.077", "H 3.002 -0.669 2.317", "H 1.262 2.158 3.474", "H 2.794 2.909 1.785", "H 0.458 2.674 1.270", "H 4.296 0.115 -0.704", "H 2.201 0.773 -1.665", "H 2.727 -1.562 -1.385", "H -1.338 -1.076 -1.904", "H 0.440 2.276 -1.719", "H -0.493 1.237 -1.031", "H -3.084 -0.248 -3.199", "H -3.288 -0.531 -1.684", "H -2.210 -0.017 -0.057", "H -3.551 -0.457 0.635"], "intermediate 1": ["O -1.433 -0.997 1.208", "Si -1.698 -0.083 -0.224", "Si -0.285 1.712 -0.887", "Si -1.638 3.574 -1.340", "Si 0.959 2.292 1.014", "O -0.489 -1.146 -1.113", "O -0.853 -2.566 -1.220", "O -0.037 -3.302 1.303", "O 2.191 -1.126 -0.926", "O 2.644 -2.542 1.348", "H -1.928 -0.654 1.965", "H -2.818 -0.531 -1.113", "H -2.550 0.960 0.561", "H 0.682 1.571 -2.018", "H -0.847 4.711 -1.889", "H -2.313 4.063 -0.106", "H -2.706 3.263 -2.332", "H 1.696 3.579 0.867", "H 0.051 2.437 2.186", "H 1.962 1.245 1.355", "H -0.508 -2.941 -0.368", "H -0.513 -2.449 1.456", "H 0.919 -3.078 1.378", "H 2.513 -1.541 -1.740", "H 2.564 -2.045 0.492", "H 3.237 -3.284 1.155", "H 1.198 -1.123 -1.011"], "saddle 2": ["O 0.250 0.199 2.686", "Si 0.866 -0.603 1.274", "Si 1.536 -1.159 -1.088", "Si 0.140 -0.099 -2.642", "Si 1.130 -3.452 -1.412", "O 1.534 0.828 0.560", "O 1.567 2.125 1.458", "O -2.389 0.658 2.603", "O -0.402 3.354 0.009", "O -2.402 1.494 0.010", "H 0.643 1.094 2.749", "H 1.851 -1.536 1.900", "H -0.426 -1.321 1.005", "H 2.936 -0.940 -1.584", "H -1.285 -0.237 -2.212", "H 0.411 1.366 -2.728", "H 0.200 -0.626 -4.037", "H 1.439 -3.943 -2.787", "H -0.305 -3.776 -1.161", "H 1.924 -4.301 -0.475", "H -2.173 0.734 -0.548", "H -1.418 0.444 2.684", "H -2.848 -0.180 2.763", "H -0.082 3.423 -0.904", "H 0.871 2.641 0.972", "H -1.125 2.676 -0.029", "H -2.442 1.135 0.934"], "the products' complex": ["O -1.304 0.966 -1.736", "Si -2.117 0.607 -0.327", "Si 0.210 1.429 -2.214", "Si 0.954 3.282 -0.965", "Si 1.764 -0.326 -2.015", "O 1.418 -2.450 2.013", "O -1.295 -0.384 0.618", "O -2.193 -1.619 2.821", "O 0.770 0.292 2.109", "O -0.448 -2.783 -0.080", "H 0.801 -2.679 1.283", "H -2.380 1.919 0.336", "H -3.414 0.038 -0.788", "H 0.121 1.819 -3.648", "H 1.103 2.912 0.468", "H 0.005 4.425 -1.054", "H 2.280 3.727 -1.471", "H 2.051 -0.637 -0.592", "H 3.038 0.088 -2.666", "H 1.279 -1.562 -2.684", "H 1.299 -1.479 2.105", "H -1.889 -1.142 2.000", "H -1.421 -2.136 3.096", "H -0.017 0.103 1.512", "H 1.354 0.855 1.580", "H -0.813 -1.870 0.132", "H -1.155 -3.397 0.168"]}, "run_times": ["search by a learned potential (OrbMol-v2) plus a model of solvation (27 atoms): 637 s on 32 vCPUs (AMD EPYC).", "convergence of saddles, with the descents to their ends, by B3LYP-D4 in C-PCM water, in PySCF, 2 runs (27 atoms): 586 to 651 s each on 8 vCPUs (AMD EPYC).", "relaxation of the lowest candidates by B3LYP-D4 in C-PCM water, in PySCF, 3 runs (27 atoms): 430 to 566 s each on 8 vCPUs (AMD EPYC).", "vibrations by B3LYP-D4 in C-PCM water, in PySCF, 7 runs (15 to 27 atoms): 158 to 1,082 s each on 16 vCPUs (AMD EPYC, Intel Xeon).", "search by a learned potential (OrbMol-v2) plus a model of solvation, 3 runs (12 to 16 atoms): 137 to 329 s each on 16 vCPUs (AMD EPYC).", "relaxation of the lowest candidates by B3LYP-D4 in C-PCM water, in PySCF, 5 runs (3 to 16 atoms): 17 to 278 s each on 4 vCPUs (AMD EPYC, Intel Xeon).", "vibrations by B3LYP-D4 in C-PCM water, in PySCF, 3 runs (3 to 12 atoms): 7 to 170 s each on 4 vCPUs (AMD EPYC).", "search by a learned potential (OrbMol-v2) plus a model of solvation, 2 runs (3 to 4 atoms): 10 to 60 s each on 4 vCPUs (AMD EPYC).", "def2-TZVPD single points in PySCF, in four functionals in SMD water, and in ωB97M-V also in C-PCM and a vacuum, 10 runs (3 to 27 atoms): 18 to 1,315 s each on 4 vCPUs (AMD EPYC, Intel Xeon)."]}